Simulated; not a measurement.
{"formula": "BaV(PO4)2", "space_group": "C2/m", "property": "surface energy and band edges", "of": {"face": "(1 0 0)", "termination": "O, with O at 0.73 Å beneath it as cut"}, "method": {"name": "r²SCAN+U (U = 1 eV on V) on a slab, with HSE06 for the band edges that are marked so", "program": "dft", "known_error": "Magnets with a gap are untested, and on ten faces of other crystals ionisation energies were on average 0.8 eV too low in r²SCAN and 0.4 eV off in HSE06, and up to 1.7 and 1.1 too low. No slab in those tests had a U."}, "notes": ["The slab was started in the crystal's magnetic order, and no other was tried at the face.", "The moments are sizes, for each element's outermost atoms, however deep those lie. Each is within a sphere whose radius is about 0.4 of its atom's shortest bond, so a change in that bond at the face changes the value by that alone.", "The cut isn't flat, but goes round some atoms.", "The cut breaks 5.0 Ba–O (2.78 Å) and 5.0 V–O (1.83 Å) bonds per nm², for the two new faces together.", "The slab is bare and stoichiometric. A learned potential (PET-OMat) chose its cut and starting positions, from which r²SCAN+U relaxed it, with its middle held. A reconstruction may have been missed.", "The remaining notes are on the crystal's structure and ground state.", "r²SCAN+U can choose the wrong magnetic order, or give one to a crystal that really has none.", "A U can give moments to a compound with one d electron that really has none, as it does the metal SrVO₃, and VO₂, whose ions really pair."], "caution": "Some of these results are doubtful; see the notes after them.", "values": {"surface_energy_J_per_m2": 0.84, "ionisation_energy_eV": 7.6, "electron_affinity_eV": 6.16, "ionisation_energy_hse06_eV": 8.85, "electron_affinity_hse06_eV": 5.78, "gap_at_face_eV": 1.43, "tensile_surface_stress_averaged_over_directions_N_per_m": 1.9, "outer_atoms_move_out_from_slab_middle_A": {"O": {"least": -0.68, "greatest": 0.01}}, "moment_within_spheres_of_topmost_atoms_μB": {"V": 0.8}, "their_moment_within_spheres_in_the_crystal_μB": {"V": 0.8}}, "structure": {"cell": {"a": 8.104, "b": 5.202, "c": 7.749, "beta": 95.49}, "sites": [["Ba", "2a", 0, 0, 0], ["V", "2c", 0, 0, 0.5], ["P", "4i", 0.3699, 0, 0.7046], ["O", "4i", 0.2246, 0, 0.5596], ["O", "4i", 0.3151, 0, 0.8858], ["O", "8j", 0.0254, 0.257, 0.3192]], "relaxed_in": "r²SCAN+U (U = 1 eV on V)", "starting_structure": "a calculated one, made by putting other elements into a structure from the Materials Project or the Crystallography Open Database and relaxing it with the learned potential PET-OMat", "slab": {"atoms": 120, "thickness_A": 20.2, "surface_cell": {"a": 9.33, "b": 9.33, "gamma": 67.7}}}, "ground_state": {"method": "r²SCAN+U", "program": "dft", "energy_above_hull_meV_per_atom": 0, "magnetic_order": "antiferromagnetic"}, "notes_on_the_results": {"notes": ["Relaxing moves O atoms by up to 1.3 Å, so the values are of a face that has rearranged, and may no longer end as it was cut.", "In HSE06 the crystal and the slab may have their open shells in different states, so its band edges are less sure.", "In the slab's middle, the orbitals that have a U started from the crystal's own filling. Near its faces they went on from a thinner slab's, which had started from that too. The free atoms were slightly shaken. Some or all of the outer V ions ended in another filling than the crystal's. The outer ions' other fillings weren't searched, and one may lie lower."]}, "run_times": {"this_property": ["The learned potential PET-OMat, first guess at the structure, which DFT may not use (24 atoms): 13 s on 4 vCPUs (AMD EPYC).", "The learned potential PET-OMat, screening and relaxations of candidate slabs, 4 runs: from 3.3 min (at most 96 atoms, 1 face) to 17 min (at most 96 atoms, 11 faces) on 16 vCPUs (AMD EPYC), summing to 35 min.", "r²SCAN+U relaxation in a fixed cell, 7 runs (spin-polarised): from 48 s (24 atoms, 54 k-points, 7 steps) to 4.3 min (96 atoms, 4 k-points, cell with vacuum, 9 steps) on 16 vCPUs (AMD EPYC), summing to 20 min.", "r²SCAN+U single point, 8 runs (spin-polarised): from 17 s (24 atoms, 54 k-points) to 3.3 min (120 atoms, 9 k-points, cell with vacuum) on 16 vCPUs, summing to 11 min.", "r²SCAN+U single point with band energies, 2 runs (spin-polarised): 11 s (24 atoms, 32 k-points, bands at 1 k-point) and 5.9 min (120 atoms, 9 k-points, bands at 14 k-points, cell with vacuum) on 16 vCPUs (AMD EPYC).", "HSE06 single point with band energies (24 atoms, 32 k-points, bands at 1 k-point, spin-polarised): 69 s on 16 vCPUs (AMD EPYC).", "HSE06 single point (72 atoms, 4 k-points, spin-polarised, cell with vacuum): 91 min on 32 vCPUs (AMD EPYC).", "Together these used 68 vCPU-hours.", "These runs were for 3 cuts of its faces together."]}}